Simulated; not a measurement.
{"formula": "BaRh2In3", "space_group": "Cmcm", "property": "relaxed structure and formation energy", "method": {"name": "r²SCAN", "program": "dft", "known_error": "On alloys and other crystals with few anions or none in our tests, it missed measured formation enthalpies by 0.05 eV per atom and volumes by 1.5% on average. Its competing phases and elements may have used any of our builds. Put on one zero, their energies agreed within 0.13 meV per atom in nine of ten, but about one magnetic run in fifty ended in another state."}, "notes": ["A learned potential took the relaxation's first steps, and DFT finished it. No distortion of lower symmetry was looked for, except any that an order of spins or orbitals brings, so the crystal may be unstable against one.", "The hull is built from a list of measured and predicted phases of these elements, in the same method. Most of those were relaxed by a learned potential and then loosely by DFT, which in a few left the potential's cell as it was.", "In our tests the cohesive energies of 22 transition metals missed by 0.4 eV per atom on average, and a compound carries its elements' errors in proportion.", "The states at the Fermi level are averaged over about 0.1 eV.", "A label such as In1 counts that element's sites, in the structure's order.", "The formation energy is relative to bcc Ba, fcc Rh and tetragonal In.", "Our list of phases has no other structure of this formula, so none was compared."], "values": {"formation_energy_eV_per_atom": -0.563, "energy_above_hull_meV_per_atom": 2, "cohesive_energy_eV_per_atom": 3.92, "band_gap_eV": 0.0, "states_at_fermi_level_per_eV_per_atom": 0.45, "unenhanced_sommerfeld_coefficient_mJ_per_K2_per_mol_of_atoms": 1.07, "density_g_per_cm3": 8.06, "volume_Å3_per_atom": 23.62, "magnetic_order": "none", "dimensions_of_bonding": 3, "is_polar": false, "nearest_neighbours_Å": {"Rh–In": 2.66, "Ba–In": 3.42}, "neighbours": {"Ba": "11 In at 3.42 to 3.87 Å, 2 Ba at 3.91 Å and 8 Rh (4 at 3.95 and 4 at 3.97 Å)", "Rh": "6 In (2 at 2.66, 2 at 2.71 and 2 at 2.79 Å), 2 Rh at 2.98 Å and 4 Ba (2 at 3.95 and 2 at 3.97 Å)", "In1": "4 Rh at 2.71 Å, 4 In (2 at 2.93 and 2 at 3.13 Å) and 3 Ba (1 at 3.42 and 2 at 3.87 Å)", "In2": "4 Rh (2 at 2.66 and 2 at 2.79 Å), 3 In (1 at 2.93 and 2 at 3.24 Å) and 4 Ba (1 at 3.57, 2 at 3.78 and 1 at 3.84 Å)"}, "lowest_mixture_of_other_formulas": [{"formula": "BaRhIn2", "space_group": "Cmcm", "share_of_atoms": 0.667, "formation_energy_eV_per_atom": -0.59, "structure_is_from": "the Materials Project"}, {"formula": "RhIn", "space_group": "Pm-3m", "share_of_atoms": 0.333, "formation_energy_eV_per_atom": -0.515, "structure_is_from": "the Materials Project"}], "energy_above_that_mixture_meV_per_atom": 2}, "structure": {"cell": {"a": 11.277, "b": 8.423, "c": 5.968}, "sites": [["Ba", "4c", 0, 0.1504, 0.25], ["Rh", "8e", 0.3039, 0, 0], ["In", "4c", 0, 0.557, 0.25], ["In", "8g", 0.1989, 0.78, 0.25]], "relaxed_in": "r²SCAN", "before_relaxation": {"source": "a calculated one from the Alexandria database", "space_group": "Cmcm", "cell": {"a": 11.131, "b": 8.624, "c": 6.02}, "sites": [["Ba", "4c", 0, 0.147, 0.25], ["Rh", "8e", 0.2982, 0, 0], ["In", "4c", 0, 0.5459, 0.25], ["In", "8g", 0.1957, 0.7784, 0.25]]}}, "notes_on_the_results": {"notes": ["The relaxed crystal is itself among the listed phases, one from Alexandria.", "No lower state came from starting with parallel or opposed spins."]}, "run_times": {"relaxation_and_ground_state": ["The learned potential PET-MAD, first guess at the structure, which DFT may not use (12 atoms): 14 s on 4 vCPUs (AMD EPYC).", "r²SCAN single point, 3 runs (12 atoms): from 17 s (144 k-points, light settings) to 24 s (36 k-points, spin-polarised) on 4 vCPUs (AMD EPYC), summing to 59 s.", "r²SCAN single point, 9 runs: from 7 s (12 atoms, 144 k-points, spin-polarised, light settings) to 23 s (24 atoms, 72 k-points, spin-polarised, light settings) on 16 vCPUs (AMD EPYC), summing to 1.9 min.", "r²SCAN relaxation (12 atoms, 160 k-points, 6 steps): 15 s on 16 vCPUs (AMD EPYC).", "r²SCAN single point with band energies (12 atoms, 180 k-points, bands at 137 k-points): 16 s on 16 vCPUs (AMD EPYC).", "Together these used 43 vCPU-minutes."]}}